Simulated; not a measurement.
{"formula": "Sc2Ru5GeSi2", "space_group": "P4/mbm", "property": "electric field gradients and quadrupole couplings", "method": {"name": "r²SCAN", "program": "dft", "known_error": "In our tests on 74 crystals, 83 quadrupole couplings of various elements lay typically 10% from the measured ones, and within 25% four times in five, though small ones can be far off."}, "notes": ["The gradients are for atoms at rest. Vzz is the tensor's principal value of largest size. A coupling is the size of eQVzz/h, for the isotope's tabulated quadrupole moment Q (Stone, IAEA, INDC(NDS)-0833, 2021). A site's number counts its element's sites in the structure's order."], "structure": {"cell": {"a": 9.708, "c": 3.129}, "sites": [["Sc", "4g", 0.1717, 0.6717, 0], ["Ru", "2c", 0, 0.5, 0.5], ["Ru", "8j", 0.0689, 0.2025, 0.5], ["Ge", "2a", 0, 0, 0], ["Si", "4g", 0.3708, 0.8708, 0]], "relaxed_in": "r²SCAN", "starting_structure": "a calculated one from the Alexandria database"}, "values": {"sites": {"Sc": {"Vzz_1e21_V_per_m2": -3.02, "asymmetry": 0.0, "Vzz_axis": "at right angles to c (towards a neighbouring Si)", "isotope": "45Sc", "quadrupole_coupling_size_MHz": 16.1, "highest_NQR_line_MHz": 3.45}, "Ru1": {"Vzz_1e21_V_per_m2": 5.54, "asymmetry": 0.17, "isotope": "101Ru", "quadrupole_coupling_size_MHz": 61.7, "highest_NQR_line_MHz": 18.4}, "Ru2": {"Vzz_1e21_V_per_m2": -4.55, "asymmetry": 0.33, "isotope": "101Ru", "quadrupole_coupling_size_MHz": 50.6, "highest_NQR_line_MHz": 14.9}, "Ge": {"Vzz_1e21_V_per_m2": 7.79, "asymmetry": 0.0, "isotope": "73Ge", "quadrupole_coupling_size_MHz": 36.9, "highest_NQR_line_MHz": 6.16}, "Si": {"Vzz_1e21_V_per_m2": -0.53, "asymmetry": 0.62}}}, "ground_state": {"method": "r²SCAN", "program": "dft", "energy_above_hull_meV_per_atom": 13, "magnetic_order": "none"}, "notes_on_the_results": {"notes": ["Among the atoms of Sc, Vzz lies along 2 different directions.", "At Ru1, Ru2, Ge and Si, a coarser mesh of k-points may change the gradient by up to a quarter, or by 0.04 × 10²¹ V/m² where it is small."]}, "run_times": {"this_property": ["r²SCAN single point with electric field gradients, 2 runs (20 atoms): 13 s (288 k-points) and 22 s (640 k-points) on 16 vCPUs (AMD EPYC)."]}}